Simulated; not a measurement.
{"formula": "RbCaInBr6", "space_group": "P-31c", "property": "relaxed structure and formation energy", "method": {"name": "r²SCAN+rVV10", "program": "dft"}, "notes": ["A learned potential took the relaxation's first steps, and DFT finished it. No distortion of lower symmetry was looked for, except any that an order of spins or orbitals brings, so the crystal may be unstable against one.", "The hull is built from a list of measured and predicted phases of these elements, in the same method. Most of those were relaxed by a learned potential and then loosely by DFT, which in a few left the potential's cell as it was.", "The formation energy is relative to bcc Rb, fcc Ca, fcc In and solid Br₂.", "Our list of phases has no other structure of this formula, so none was compared.", "The gap of a halide in r²SCAN+rVV10 is typically 25 to 35% too narrow, by our tests."], "values": {"formation_energy_eV_per_atom": -1.653, "energy_above_hull_meV_per_atom": 28, "cohesive_energy_eV_per_atom": 3.27, "band_gap_eV": 3.42, "gap_is_direct": false, "least_direct_gap_eV": 3.43, "density_g_per_cm3": 3.65, "volume_Å3_per_atom": 36.35, "magnetic_order": "none", "dimensions_of_bonding": 3, "is_polar": false, "nearest_neighbours_Å": {"In–Br": 2.69, "Ca–Br": 2.88, "Rb–Br": 3.36}, "neighbours": {"Rb": "6 Br at 3.36 Å [RbBr₆ octahedron]", "Ca": "6 Br at 2.88 Å [CaBr₆ octahedron, angles 79 to 97°]", "In": "6 Br at 2.69 Å [InBr₆ octahedron, angles 86 to 97°]", "Br": "1 In at 2.69 Å, 1 Ca at 2.88 Å and 1 Rb at 3.36 Å"}, "lowest_mixture_of_other_formulas": [{"formula": "RbCaBr3", "space_group": "Cmcm", "share_of_atoms": 0.556, "formation_energy_eV_per_atom": -2.219, "structure_is_by_analogy": true}, {"formula": "InBr3", "space_group": "C2/m", "share_of_atoms": 0.444, "formation_energy_eV_per_atom": -1.007, "structure_is_from": "the Materials Project"}], "energy_above_that_mixture_meV_per_atom": 28}, "structure": {"cell": {"a": 7.253, "c": 14.361}, "sites": [["Rb", "2b", 0, 0, 0], ["Ca", "2c", "1/3", "2/3", 0.25], ["In", "2d", "2/3", "1/3", 0.25], ["Br", "12i", 0.0199, 0.3822, 0.6393]], "relaxed_in": "r²SCAN+rVV10", "before_relaxation": {"source": "a calculated one from the Alexandria database", "space_group": "P-31c", "cell": {"a": 7.356, "c": 15.168}, "sites": [["Rb", "2b", 0, 0, 0], ["Ca", "2c", "1/3", "2/3", 0.25], ["In", "2d", "2/3", "1/3", 0.25], ["Br", "12i", 0.0193, 0.3811, 0.6444]]}}, "notes_on_the_results": {"notes": ["Through its 6 Br, Ca shares edges with 3 In. Through its 6 Br, In shares edges with 3 Ca. That count leaves out Rb.", "No moments survive from a start with parallel spins.", "The band gap is indirect, from M to Γ. The least direct gap lies at Γ."], "on_the_method": {"known_error": "On compounds with a large volume per atom in our tests, it missed measured formation enthalpies by 0.06 eV per atom and volumes by 1.7% on average. Its competing phases and elements may have used any of our builds. Put on one zero, their energies agreed within 0.13 meV per atom in nine of ten, but about one magnetic run in fifty ended in another state."}}, "run_times": {"relaxation_and_ground_state": ["The learned potential PET-MAD, first guess at the structure, which DFT may not use (18 atoms): 12 s on 4 vCPUs (Intel Xeon).", "r²SCAN+rVV10 single point (18 atoms, 32 k-points, spin-polarised): 7 s on 16 vCPUs (Intel Xeon).", "r²SCAN+rVV10 relaxation, 2 runs (18 atoms): 9 s (75 k-points, 2 steps) and 10 s (32 k-points, 7 steps) on 16 vCPUs (Intel Xeon).", "r²SCAN+rVV10 single point with band energies, 2 runs (18 atoms, 32 k-points): 9 s (bands at 9 k-points) and 12 s (bands at 29 k-points) on 16 vCPUs (Intel Xeon).", "Together these used 13 vCPU-minutes."]}}